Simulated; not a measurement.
{"formula": "Zr2Ru3Sb2", "space_group": "R3m", "property": "surface energy and band edges", "of": {"face": "(0 1 -1 5)", "terminations": ["Ru, with Zr at 0.28 Å and Ru at 0.75 Å beneath it as cut", "Sb, with Ru at 0.48 Å beneath it as cut"]}, "method": {"name": "r²SCAN on a slab, with HSE06 for the band edges that are marked so", "program": "dft", "known_error": "In our tests on ten faces, ionisation energies were on average 0.4 eV off in HSE06 and 0.8 in r²SCAN, and up to 1.1 and 1.7 too low (MgO), and seven faces' affinities 0.3 and 0.4 eV off on average, and up to 0.9 and 1.2; the surface energy is untested."}, "notes": ["The band edges given are the crystal's own.", "The surface stress is rough: in our test on one face of a metal, it went from 0.8 to 1.9 N/m with the mesh and the thickness.", "The slab's two sides differ, so its energy and stress are their means, and any pair of numbers is in the order of the terminations.", "The slab is bare and stoichiometric. A learned potential (PET-OMat) chose its cut and starting positions, from which r²SCAN relaxed it, with its middle held. A reconstruction may have been missed.", "The values leave out spin–orbit coupling."], "caution": "Some of these results are doubtful; see the notes after them.", "values": {"mean_surface_energy_J_per_m2": 2.0, "ionisation_energy_eV": [3.87, 4.13], "electron_affinity_eV": [3.09, 3.35], "ionisation_energy_hse06_eV": [3.86, 4.22], "electron_affinity_hse06_eV": [2.66, 3.02], "work_function_eV": [3.88, 4.15], "mean_tensile_surface_stress_averaged_over_directions_N_per_m": 1.4, "outer_atoms_move_out_from_slab_middle_A": [{"Ru": -0.26}, {"Sb": -0.04}]}, "structure": {"cell": {"a": 4.504, "c": 21.958}, "sites": [["Zr", "3a", 0, 0, 0], ["Zr", "3a", 0, 0, 0.4922], ["Ru", "3a", 0, 0, 0.1245], ["Ru", "3a", 0, 0, 0.6185], ["Ru", "3a", 0, 0, 0.8729], ["Sb", "3a", 0, 0, 0.2511], ["Sb", "3a", 0, 0, 0.7433]], "relaxed_in": "r²SCAN", "starting_structure": "a calculated one from the Open Quantum Materials Database", "slab": {"atoms": 42, "thickness_A": 17.5, "surface_cell": {"a": 4.5, "b": 10.04, "gamma": 77.0}}}, "ground_state": {"method": "r²SCAN", "program": "dft", "energy_above_hull_meV_per_atom": 0, "magnetic_order": "none"}, "notes_on_the_results": {"notes": ["The slab has no gap, because its faces have states of their own or charge passes between them. Moments or a larger reconstruction could open a gap and lower the energy.", "The band edges in HSE06 rest on its gap for the crystal, of 1.20 eV. In our tests on eight semiconductors of Ru or Ir, HSE06's gaps were 0.3 eV wider than measured on average, and r²SCAN's were the nearer in six.", "HSE06 was run on a mesh that is coarse for a slab with no gap, so its band edges are less sure.", "The cut breaks 15.9 Zr–Sb (3.10 to 3.30 Å), 13.6 Ru–Sb (2.71 to 2.85 Å) and 9.1 Zr–Ru (2.71 to 2.81 Å) bonds per nm², besides 6.8 Ru–Ru (3.12 to 3.16 Å) contacts, for the two new faces together.", "Another cut of this face gives 1.86 J/m², as the mean of its two sides.", "The remaining notes are on the crystal's structure and ground state.", "Without spin–orbit coupling, a narrow gap in r²SCAN of a compound of Sb, Te, Hg or Tl can be too wide as well as too narrow."]}, "run_times": {"this_property": ["The learned potential PET-OMat, first guess at the structure, which DFT may not use (7 atoms): 8 s on 4 vCPUs (AMD EPYC).", "The learned potential PET-OMat, screening and relaxations of candidate slabs, 4 runs (at most 128 atoms): from 47 s (1 face) to 2.2 min (14 faces) on 16 vCPUs, summing to 4.8 min.", "r²SCAN single point, 13 runs: from 16 s (7 atoms, 245 k-points) to 3.2 min (7 atoms, 1,428 k-points) on 4 vCPUs, summing to 15 min.", "r²SCAN single point, 31 runs: from 14 s (28 atoms, 10 k-points, cell with vacuum) to 6.1 min (84 atoms, 42 k-points, cell with vacuum) on 16 vCPUs (AMD EPYC), summing to 63 min.", "r²SCAN relaxation in a fixed cell, 18 runs (cell with vacuum): from 27 s (28 atoms, 15 k-points, 6 steps) to 5.2 min (84 atoms, 20 k-points, 5 steps) on 16 vCPUs (AMD EPYC), summing to 33 min.", "HSE06 single point with band energies (7 atoms, 108 k-points, bands at 4 k-points): 34 s on 16 vCPUs (AMD EPYC).", "r²SCAN single point with band energies, 2 runs (7 atoms, bands at 1 k-point): 6 s (108 k-points) and 8 s (196 k-points) on 4 vCPUs.", "HSE06 single point, 6 runs (cell with vacuum): from 2.0 min (28 atoms, 10 k-points) to 8.1 min (56 atoms, 9 k-points) on 16 vCPUs (AMD EPYC), summing to 24 min.", "Together these used 34 vCPU-hours.", "These runs were for 7 cuts of its faces together."]}}